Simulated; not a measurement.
{"formula": "YBiRuO6", "space_group": "P-31c", "property": "Bader charges", "method": {"name": "r²SCAN, with Bader's analysis of the density", "program": "our DFT code", "known_error": "In our tests on over 100 crystals, our DFT code's and VASP's mean charges of an element differed by 0.01 e in the median, and by about 0.3 e at most, in perchlorates, where our DFT code's match a calculation with all the electrons."}, "notes": ["A Bader charge is not an oxidation state: in a salt it's usually smaller, and in an alloy it also counts how the atoms share the space.", "Our own script averages the atoms' charges, and gives any maximum of the density on a bond between two like atoms of a non-metal or metalloid to those atoms.", "Electrons between the atoms, as in an electride, count as an atom's unless the density has a maximum there.", "The values leave out spin–orbit coupling.", "The remaining notes are on the crystal's structure and ground state.", "Without a U, r²SCAN can turn an insulating oxide or halide with moments into a metal.", "The magnetic orders were compared without spin–orbit coupling, which is strong on Ru, and can change which is lowest.", "r²SCAN can give a metal moments that are too large, or that the real one lacks, and can choose the wrong order."], "values": {"mean_charges_e": {"Y": 2.25, "Bi": 2.18, "Ru": 2.16, "O": -1.1}, "mean_basin_volumes_Å3": {"Y": 12.4, "Bi": 16.7, "Ru": 9.7, "O": 13.6}}, "structure": {"cell": {"a": 5.486, "c": 9.245}, "sites": [["Y", "2c", "1/3", "2/3", 0.25], ["Bi", "2b", 0, 0, 0], ["Ru", "2d", "2/3", "1/3", 0.25], ["O", "12i", 0.0405, 0.3738, 0.6322]], "relaxed_in": "r²SCAN", "starting_structure": "a calculated one from the Alexandria database"}, "ground_state": {"method": "r²SCAN", "program": "our DFT code", "energy_above_hull_meV_per_atom": 112, "magnetic_order": "ferromagnetic"}, "run_times": {"this_property": ["Our DFT code, r²SCAN single point with Bader charges (18 atoms, 600 k-points, spin-polarised): 32 s on 16 vCPUs (AMD EPYC)."]}}